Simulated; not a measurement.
{"formula": "CaMgSc4O8", "space_group": "R3m", "property": "elastic stiffness", "method": {"name": "r²SCAN, from the stresses under strains of about 1% with the atoms relaxed, at 0 K", "program": "dft", "known_error": "In our tests of r²SCAN on semiconductors and insulators without moments, the bulk modulus was typically 6% from the measured one (167 crystals), and the shear modulus 4%, mostly too high (57)."}, "notes": ["The constants are the independent ones, in Voigt's notation, with x along a and y in the plane of a and b.", "The first three moduli are a polycrystal's, as Hill's means of Reuss's and Voigt's bounds, and they give the sound speeds and the Debye temperature. The hydrostatic bulk modulus is a single crystal's, in the limit of zero pressure. The minimum conductivity is Cahill's estimate of what vibrations alone would carry in the same solid fully disordered, at high temperature, and isn't the crystal's.", "An elastically stable crystal can still have unstable vibrations.", "The remaining notes are on the crystal's structure and ground state.", "The gap in r²SCAN is typically 20 to 30% too narrow, by our tests."], "values": {"bulk_modulus_GPa": 148, "shear_modulus_GPa": 68.9, "young_modulus_GPa": 179, "poisson_ratio": 0.3, "elastically_stable": true, "elastic_constants_GPa": {"C11": 261, "C12": 106, "C13": 90.8, "C33": 241, "C44": 58.7, "C14": 11.9}, "density_g_per_cm3": 3.51, "hydrostatic_bulk_modulus_GPa": 148, "bulk_modulus_bounds_GPa": [148, 149], "shear_modulus_bounds_GPa": [67.3, 70.6], "universal_anisotropy_index": 0.25, "bulk_over_shear_modulus": 2.15, "young_moduli_along_x_y_z_GPa": [199, 199, 196], "linear_compressibilities_along_x_y_z_per_TPa": [2.09, 2.09, 2.58], "longitudinal_sound_speed_km_per_s": 8.27, "transverse_sound_speed_km_per_s": 4.43, "mean_sound_speed_km_per_s": 4.95, "debye_temperature_K": 634, "minimum_lattice_thermal_conductivity_W_per_m_K": 1.8}, "structure": {"cell": {"a": 6.263, "c": 15.545}, "sites": [["Ca", "3a", 0, 0, 0], ["Mg", "3a", 0, 0, 0.3803], ["Sc", "3a", 0, 0, 0.6207], ["Sc", "9b", 0.1692, 0.8308, 0.832], ["O", "3a", 0, 0, 0.2423], ["O", "3a", 0, 0, 0.7562], ["O", "9b", 0.1599, 0.8401, 0.0936], ["O", "9b", 0.1717, 0.8283, 0.5741]], "relaxed_in": "r²SCAN", "starting_structure": "a calculated one from the Alexandria database"}, "ground_state": {"method": "r²SCAN", "program": "dft", "energy_above_hull_meV_per_atom": 99, "magnetic_order": "none"}, "run_times": {"this_property": ["r²SCAN relaxation in a fixed cell for the elastic constants, 5 runs (14 atoms, 5×5×5 k-mesh): from 8 s (3 steps) to 15 s (5 steps) on 16 vCPUs (AMD EPYC), summing to 66 s."]}}